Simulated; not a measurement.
{"formula": "WS2", "space_group": "P6_3/mmc", "property": "a dopant's or impurity's charge states, levels and formation energy", "of": {"defect": "Pb on W's site"}, "series": ["Guests on W's site in WS2 (P6_3/mmc)", "Pb on W's site in different crystals"], "results": {"r²SCAN+rVV10": {"method": {"name": "r²SCAN+rVV10 supercell at one k-point, searched from several starting structures in PBEsol, corrected for its size, and set against HSE06's band edges, with the energies of the states that are stable or nearly so from a larger supercell of 114 atoms at four k-points", "program": "VASP 6.6.1 for the supercells and the alignment of the band edges, and our DFT code for the host's permittivities, gap in HSE06 and competing phases, with our own scripts for the search, the relaxations and the size correction", "known_error": "As it's run here, against 16 measured levels of s and p elements on a site (12 in Si or Ge), this method was 0.09 eV off on average, or 7% of the gap (34% at worst), where guessing mid-gap is 31% off. That passed our mark. It gave no value for 2 more. The tests of the method as it's run here weren't blind: the calculation, and our rules for which values count, were refined after results on those cases had been seen, though nothing was fitted to them. Formation energies were checked only for 8 interstitial 3d metals in Si, and were 0.43 eV (16%) from measured ones on average, and mostly too low.", "formation_energies": "They are VASP's, all lowered by 0.01 eV, which is our DFT code's difference from it on single points at a charge of −1, each with its own elements. That is because VASP's PAW files here are lighter."}, "values": {"host_band_gap_in_HSE06_eV": 1.58, "stable_charges": [1, 0, -1, -2], "transition_levels": [{"charges": "+1/0", "above_valence_band_eV": 0.03, "below_conduction_band_eV": 1.55}, {"charges": "0/-1", "above_valence_band_eV": 0.34, "below_conduction_band_eV": 1.24}, {"charges": "-1/-2", "above_valence_band_eV": 0.86, "below_conduction_band_eV": 0.72}], "formation_energy_with_fermi_level_at_valence_band_top_eV": {"+2": 6.02, "+1": 5.49, "0": 5.52, "-1": 5.87, "-2": 6.72, "-3": 8.66}, "formation_energy_with_fermi_level_in_mid_gap_eV": 5.08, "growth_for_these_energies": {"favours_the_defect": "most", "chemical_potentials_from_elements_at_0_K_eV": {"Pb": -1.34, "W": -2.74}, "in_equilibrium_with": ["elemental S", "solid PbS"]}, "unpaired_electrons": {"+1": 1, "0": null, "-1": 1, "-2": 0}, "capture_of_a_carrier": {"check_of_the_relaxation_energy": {"method": "r²SCAN+rVV10 in VASP, on its own structures, corrected for each cell's size", "in_the_first_supercell_at_one_k_point_eV": 0.04, "in_114_atoms_with_four_k_points_eV": 0.03}, "charge_before": -2, "captures": "hole", "zero_phonon_line_eV": 0.86, "relaxation_energy_eV": 0.04, "mean_phonon_energy_meV": null, "huang_rhys_factor": null, "classical_barrier_to_nonradiative_capture_eV": null, "emission_peak_if_radiative_eV": 0.82, "emission_width_at_300_K_eV": 0.11}}, "bader_charges": {"method": "Bader's partition of r²SCAN+rVV10's density in our DFT code, on VASP's structures and spins, in units of e. They are usually much smaller than formal charges.", "by_the_cell's_charge": {"+1": {"guest": 1.18, "atom_that_it_replaces": 1.46, "nearest_neighbours": [{"element": "S", "count": 6, "mean_charge": -0.66, "in_the_perfect_crystal": -0.73}]}, "0": {"guest": 1.18, "atom_that_it_replaces": 1.46, "nearest_neighbours": [{"element": "S", "count": 6, "mean_charge": -0.7, "in_the_perfect_crystal": -0.73}]}, "−1": {"guest": 1.2, "atom_that_it_replaces": 1.46, "nearest_neighbours": [{"element": "S", "count": 6, "mean_charge": -0.73, "in_the_perfect_crystal": -0.73}]}, "−2": {"guest": 1.19, "atom_that_it_replaces": 1.46, "nearest_neighbours": [{"element": "S", "count": 6, "mean_charge": -0.76, "in_the_perfect_crystal": -0.73}]}}}, "second_code": {"method": "Our DFT code repeated the stable states in r²SCAN+rVV10 as single points on VASP's structures and spins, with its own PAW files and its own energies of the elements. It then searched each for a lower electronic state, with the spin free and the atoms held. The structures, the band edges, any change in a larger supercell and any hydrogen-like estimate are taken from the first calculation, so those aren't checked.", "levels_above_valence_band": {"(+1/0)": {"VASP_eV": 0.03, "dft_eV": 0.02, "difference_as_percent_of_the_gap": -0.8}, "(0/−1)": {"VASP_eV": 0.34, "dft_eV": 0.33, "difference_as_percent_of_the_gap": -0.9}, "(−1/−2)": {"VASP_eV": 0.86, "dft_eV": 0.84, "difference_as_percent_of_the_gap": -0.8}}, "formation_energy_from_the_elements_in_mid_gap": {"VASP_eV": 6.49, "dft_eV": 6.48, "difference_as_percent": -0.1}, "search_by_charge": {"+1": "It found no state more than 0.05 eV lower.", "0": "It found no state more than 0.05 eV lower.", "−1": "It found no state more than 0.05 eV lower.", "−2": "It found no state more than 0.05 eV lower."}}, "g0w0": {"method": "Our DFT code ran G₀W₀ from r²SCAN, without spin–orbit coupling, on the host's own cell, with a k-mesh of 5×5×2, and on the defect's closed shells, with the supercell's 54 sites and one k-point. A closed shell's quasiparticle gives the level with the atoms held, and our own code corrects that for the cell's size, taking its charge as a point. It also adds the change that treating the layers as dielectric slabs makes to r²SCAN+rVV10's level in that cell. VASP's energy of the relaxation that follows is added where an electron leaves, and subtracted where one arrives. A level that takes several electrons at once is the mean of its steps. These levels weren't converged in the cell's size or checked against measurements, and a d or f level can depend strongly on the functional from which G₀W₀ starts.", "host's_gap_eV": 1.58, "levels": {"(+1/0)": {"r²SCAN+rVV10's_level_as_percent_of_HSE06's_gap": 2, "doubt": "Our DFT code warned of this quasiparticle, or it mixes several of r²SCAN's orbitals.", "G₀W₀'s_level_above_its_valence_band_eV": 0.06, "as_percent_of_its_gap": 4, "steps": [{"from_charge": 0, "to_charge": 1, "G₀W₀'s_level_with_the_atoms_held_eV": 0.01, "r²SCAN+rVV10's_relaxation_energy_eV": 0.05}]}, "(0/−1)": {"r²SCAN+rVV10's_level_as_percent_of_HSE06's_gap": 22, "G₀W₀'s_level_above_its_valence_band_eV": 0.26, "as_percent_of_its_gap": 17, "steps": [{"from_charge": 0, "to_charge": -1, "G₀W₀'s_level_with_the_atoms_held_eV": 0.52, "r²SCAN+rVV10's_relaxation_energy_eV": 0.04, "change_in_a_larger_supercell_eV": -0.22}]}, "(−1/−2)": {"r²SCAN+rVV10's_level_as_percent_of_HSE06's_gap": 54, "G₀W₀'s_level_above_its_valence_band_eV": 0.94, "as_percent_of_its_gap": 59, "steps": [{"from_charge": -2, "to_charge": -1, "G₀W₀'s_level_with_the_atoms_held_eV": 1.13, "r²SCAN+rVV10's_relaxation_energy_eV": 0.04, "change_in_a_larger_supercell_eV": -0.23}]}}}}, "HSE06": {"method": {"name": "HSE06 supercell at one k-point, with the atoms relaxed from where r²SCAN+rVV10 left them after a search in PBEsol, and corrected for its size, with r²SCAN+rVV10's changes of energy in a larger supercell of 114 atoms at four k-points", "program": "Our DFT code, after the semilocal runs in VASP 6.6.1, with our own scripts for the search, the relaxations and the size correction", "known_error": "As it's run here, against 18 measured levels of s and p elements on a site (13 in Si or Ge), this method was 0.08 eV off on average, or 9% of the gap (36% at worst), and mostly too high, where guessing mid-gap is 32% off. That passed our mark. The tests of the method as it's run here weren't blind: the calculation, and our rules for which values count, were refined after results on those cases had been seen, though nothing was fitted to them."}, "values": {"host_band_gap_eV": 1.59, "stable_charges": [0, -1, -2], "transition_levels": [{"charges": "0/-1", "above_valence_band_eV": 0.22, "below_conduction_band_eV": 1.37}, {"charges": "-1/-2", "above_valence_band_eV": 0.75, "below_conduction_band_eV": 0.84}], "capture_of_a_carrier": {"check_of_the_relaxation_energy": {"method": "r²SCAN+rVV10 in VASP, on its own structures, corrected for each cell's size", "in_the_first_supercell_at_one_k_point_eV": 0.04, "in_114_atoms_with_four_k_points_eV": 0.04}, "charge_before": -1, "captures": "electron", "zero_phonon_line_eV": 0.84, "relaxation_energy_eV": 0.04, "mean_phonon_energy_meV": null, "huang_rhys_factor": null, "classical_barrier_to_nonradiative_capture_eV": null, "emission_peak_if_radiative_eV": 0.8, "emission_width_at_300_K_eV": 0.11}}}, "DD-RSH-CAM": {"method": {"name": "DD-RSH-CAM supercell at one k-point, with the atoms relaxed from where r²SCAN+rVV10 left them after a search in PBEsol, and corrected for its size, with r²SCAN+rVV10's changes of energy in a larger supercell of 114 atoms at four k-points", "program": "Our DFT code, after the semilocal runs in VASP 6.6.1, with our own scripts for the search, the relaxations and the size correction", "known_error": "As it's run here, against 16 measured levels of s and p elements on a site (13 in Si or Ge), this method was 0.10 eV off on average, or 10% of the gap (42% at worst), and mostly too high, where guessing mid-gap is 31% off. That passed our mark. It gave no value for 2 more. The tests of the method as it's run here weren't blind: the calculation, and our rules for which values count, were refined after results on those cases had been seen, though nothing was fitted to them."}, "values": {"host_band_gap_eV": 1.62, "stable_charges": [0, -1, -2], "transition_levels": [{"charges": "0/-1", "above_valence_band_eV": 0.28, "below_conduction_band_eV": 1.34}, {"charges": "-1/-2", "above_valence_band_eV": 0.8, "below_conduction_band_eV": 0.82}], "capture_of_a_carrier": {"check_of_the_relaxation_energy": {"method": "r²SCAN+rVV10 in VASP, on its own structures, corrected for each cell's size", "in_the_first_supercell_at_one_k_point_eV": 0.04, "in_114_atoms_with_four_k_points_eV": 0.04}, "charge_before": -1, "captures": "electron", "zero_phonon_line_eV": 0.82, "relaxation_energy_eV": 0.05, "mean_phonon_energy_meV": null, "huang_rhys_factor": null, "classical_barrier_to_nonradiative_capture_eV": null, "emission_peak_if_radiative_eV": 0.77, "emission_width_at_300_K_eV": 0.11}}}}, "agreement": "The functionals r²SCAN+rVV10, HSE06 and DD-RSH-CAM agree that this defect can turn negative (an acceptor level), but not on whether it can also turn positive (a donor level): in r²SCAN+rVV10 it is stable at a charge of +1, 0, −1 and −2; in HSE06 and DD-RSH-CAM at 0, −1 and −2. A level counts here however deep it is, and needn't dope the crystal. Of the levels that can be compared, (0/−1) differs most: r²SCAN+rVV10, HSE06 and DD-RSH-CAM put it 22%, 14% and 17% of the way up their gaps, and differ by 8% of the gap. These results aren't independent: the hybrids start from r²SCAN+rVV10's structures and spins, or from each other's, and try no other charge, and r²SCAN+rVV10 takes HSE06's band edges.", "formation_energy_from_the_elements_in_mid_gap": {"about": "The guest comes from its element at 0 K, and any atom that it replaces returns to its own, so no compound limits their chemical potentials. The Fermi level is in the middle of HSE06's gap, and each method has its own lowest charge there. The elements have r²SCAN's structures and magnetic orders in each method, but for weak moments and moves worth under 0.05 eV, and any change that r²SCAN found in a larger supercell is added in each. Unless it's noted otherwise, the r²SCAN and rev-vdW-DF2 values are VASP's, shifted by our DFT code's difference from it on single points in r²SCAN. The HSE06 value comes from the same code and supercells as its levels, with no dispersion forces. The rev-vdW-DF2 value comes from single points in VASP on r²SCAN's structures and spins, at each charge within 0.5 eV of the lowest in r²SCAN. HSE06's and rev-vdW-DF2's formation energies haven't been checked against measurements. The charge in mid-gap is −1 in r²SCAN+rVV10, −2 in HSE06, −1 in rev-vdW-DF2. HSE06's value rests on elemental W, and a hybrid is poorly suited to a metal with partly filled d bands.", "r²SCAN+rVV10": {"program": "VASP, shifted towards our DFT code", "charge": -1, "energy_eV": 6.48}, "HSE06": {"program": "our DFT code", "charge": -2, "energy_eV": 6.74, "by_charge_with_fermi_level_at_valence_band_top_eV": {"0": 7.36, "−1": 7.58, "−2": 8.33}}, "rev-vdW-DF2": {"program": "VASP, shifted towards our DFT code", "charge": -1, "energy_eV": 6.36}, "agreement": {"on_the_sign": "they agree", "spread_eV": 0.38, "spread_as_percent_of_the_mean_size": 6}}, "explaining_quantities": {"about": "These are for the first supercell, and the charges that came out stable, except those whose energy is only an estimate. Each functional relaxes from the last one's structure, and stops once it's predicted to gain under 8 meV more (16 in r²SCAN, after its first step), so distances may be a few hundredths of an Å off its own minimum, or still the last one's. One k-point can split bonds that should be equal, by as much as 6% for a soft centre in a narrow gap, and so a splitting of that size doesn't show a real distortion. A guest's move off its site may be false too. Orbitals are Kohn–Sham ones at the supercell's one k-point, which misses the band edges, and count from that functional's own valence-band top with no correction for the cell's charge, so they aren't transition levels. The nearest atoms needn't all be bonded.", "host_band_edges_on_r²SCAN+rVV10's_structure_with_the_mean_potentials_aligned": {"r²SCAN+rVV10": {"valence_band_top_eV": 0.0, "conduction_band_bottom_eV": 1.15}, "HSE06": {"valence_band_top_eV": -0.25, "conduction_band_bottom_eV": 1.33}}, "host_static_permittivity_in_r²SCAN_principal_values": [5.4, 13.3, 13.3], "r²SCAN+rVV10": {"moments_and_shares": "within VASP's atomic spheres", "nearest_atoms_of_the_replaced_atom_Å": {"S": [2.4, 2.4, 2.41, 2.41, 2.41, 2.41]}, "by_charge": {"+1": {"nearest_atoms_Å": {"S": [2.59, 2.59, 2.6, 2.6, 2.61, 2.62], "W": [3.22, 3.22]}, "guest_off_its_site_Å": 0.06, "largest_move_of_a_host_atom_Å": 0.24, "the_cell's_moment_μB": 1, "moment_on_the_guest_μB": 0.01, "highest_filled_orbital": {"eV": -0.42, "percent_on_the_guest": 1}, "lowest_empty_orbital": {"eV": -0.27, "percent_on_the_guest": 2}}, "0": {"is_settled": false, "nearest_atoms_Å": {"S": [2.57, 2.58, 2.58, 2.58, 2.63, 2.63], "W": [3.19, 3.2]}, "guest_off_its_site_Å": 0.07, "largest_move_of_a_host_atom_Å": 0.22, "the_cell's_moment_μB": 0, "highest_filled_orbital": {"eV": -0.16, "percent_on_the_guest": 2}, "lowest_empty_orbital": {"eV": 0.21, "percent_on_the_guest": 4}}, "-1": {"nearest_atoms_Å": {"S": [2.57, 2.57, 2.58, 2.58, 2.61, 2.61], "W": [3.18, 3.19]}, "guest_off_its_site_Å": 0.08, "largest_move_of_a_host_atom_Å": 0.22, "the_cell's_moment_μB": 1, "moment_on_the_guest_μB": 0.02, "highest_filled_orbital": {"eV": 0.41, "percent_on_the_guest": 4}, "lowest_empty_orbital": {"eV": 0.71, "percent_on_the_guest": 4}}, "-2": {"nearest_atoms_Å": {"S": [2.57, 2.57, 2.57, 2.58, 2.6, 2.6], "W": [3.18, 3.18]}, "guest_off_its_site_Å": 0.13, "largest_move_of_a_host_atom_Å": 0.25, "the_cell's_moment_μB": 0, "highest_filled_orbital": {"eV": 0.84, "percent_on_the_guest": 3}, "lowest_empty_orbital": {"eV": 1.37, "percent_on_the_guest": 18}}}}, "HSE06": {"moments_and_shares": "Hirshfeld's and Voronoi's, in our DFT code", "nearest_atoms_of_the_replaced_atom_Å": {"S": [2.39, 2.39, 2.4, 2.4, 2.4, 2.4]}, "by_charge": {"0": {"nearest_atoms_Å": {"S": [2.56, 2.56, 2.57, 2.57, 2.62, 2.62], "W": [3.18, 3.19]}, "guest_off_its_site_Å": 0.08, "largest_move_of_a_host_atom_Å": 0.22, "the_cell's_moment_μB": 0, "highest_filled_orbital": {"eV": -0.25, "percent_on_the_guest": 4}, "lowest_empty_orbital": {"eV": 0.54, "percent_on_the_guest": 5}}, "-1": {"nearest_atoms_Å": {"S": [2.55, 2.56, 2.56, 2.56, 2.6, 2.6], "W": [3.18, 3.18]}, "guest_off_its_site_Å": 0.08, "largest_move_of_a_host_atom_Å": 0.22, "the_cell's_moment_μB": 1, "moment_on_the_guest_μB": 0.05, "highest_filled_orbital": {"eV": 0.37, "percent_on_the_guest": 4}, "lowest_empty_orbital": {"eV": 1.12, "percent_on_the_guest": 5}}, "-2": {"nearest_atoms_Å": {"S": [2.56, 2.56, 2.56, 2.56, 2.58, 2.58], "W": [3.18, 3.18]}, "guest_off_its_site_Å": 0.12, "largest_move_of_a_host_atom_Å": 0.24, "the_cell's_moment_μB": 0, "highest_filled_orbital": {"eV": 0.89, "percent_on_the_guest": 4}, "lowest_empty_orbital": {"eV": 1.86, "percent_on_the_guest": 8}}}}, "DD-RSH-CAM": {"moments_and_shares": "Hirshfeld's and Voronoi's, in our DFT code", "nearest_atoms_of_the_replaced_atom_Å": {"S": [2.39, 2.39, 2.4, 2.4, 2.4, 2.4]}, "by_charge": {"0": {"nearest_atoms_Å": {"S": [2.57, 2.57, 2.58, 2.58, 2.62, 2.62], "W": [3.19, 3.19]}, "guest_off_its_site_Å": 0.07, "largest_move_of_a_host_atom_Å": 0.23, "the_cell's_moment_μB": 0, "highest_filled_orbital": {"eV": -0.22, "percent_on_the_guest": 4}, "lowest_empty_orbital": {"eV": 0.62, "percent_on_the_guest": 4}}, "-1": {"no_atom_moved_in_this_functional": true, "nearest_atoms_Å": {"S": [2.56, 2.57, 2.57, 2.57, 2.61, 2.61], "W": [3.18, 3.19]}, "guest_off_its_site_Å": 0.08, "largest_move_of_a_host_atom_Å": 0.22, "the_cell's_moment_μB": 1, "moment_on_the_guest_μB": 0.05, "highest_filled_orbital": {"eV": 0.4, "percent_on_the_guest": 4}, "lowest_empty_orbital": {"eV": 1.17, "percent_on_the_guest": 4}}, "-2": {"nearest_atoms_Å": {"S": [2.56, 2.56, 2.56, 2.57, 2.58, 2.58], "W": [3.18, 3.18]}, "guest_off_its_site_Å": 0.12, "largest_move_of_a_host_atom_Å": 0.25, "the_cell's_moment_μB": 0, "highest_filled_orbital": {"eV": 0.88, "percent_on_the_guest": 4}, "lowest_empty_orbital": {"eV": 1.92, "percent_on_the_guest": 10}}}}}, "structure": {"host": {"relaxed_in": "r²SCAN+rVV10", "relaxed_by": "our DFT code", "cell": {"a": 3.17, "c": 12.494}, "sites": [["W", "2c", "1/3", "2/3", 0.25], ["S", "4f", "1/3", "2/3", 0.6249]], "starting_structure": "a measured one from the Crystallography Open Database"}, "defect_in_r²SCAN+rVV10": {"supercell_vectors_Å": [[9.511, 0.0, 0.0], [4.756, 8.237, 0.0], [0.0, 0.0, 12.494]], "the_16_nearest_atoms_from_the_guest_by_charge_Å": {"+1": [["S", -0.07, 2.03, -1.61], ["S", -0.07, 2.03, 1.62], ["S", 1.72, -1.09, -1.61], ["S", 1.72, -1.08, 1.62], ["S", -1.79, -1.04, -1.6], ["S", -1.79, -1.04, 1.6], ["W", 3.22, -0.07, 0.01], ["W", 1.55, 2.82, 0.0], ["W", -1.68, 2.86, 0.01], ["W", -3.32, -0.06, 0.0], ["W", 1.64, -2.89, 0.0], ["W", -1.71, -2.85, 0.0], ["S", 3.11, 1.8, -1.53], ["S", 3.11, 1.8, 1.54], ["S", -3.2, 1.79, -1.54], ["S", -3.2, 1.79, 1.55]], "0, not settled": [["S", -0.08, 2.01, -1.61], ["S", -0.08, 2.0, 1.61], ["S", 1.7, -1.09, -1.61], ["S", 1.7, -1.09, 1.62], ["S", -1.81, -1.05, -1.6], ["S", -1.8, -1.05, 1.6], ["W", 3.19, -0.03, 0.0], ["W", 1.56, 2.79, 0.0], ["W", -1.66, 2.84, 0.0], ["W", 1.64, -2.87, 0.0], ["W", -3.32, -0.05, 0.0], ["W", -1.72, -2.86, 0.0], ["S", 3.13, 1.81, -1.54], ["S", 3.13, 1.81, 1.55], ["S", -0.05, -3.67, -1.54], ["S", -0.05, -3.67, 1.55]], "-1": [["S", -0.09, 2.0, 1.61], ["S", -0.09, 1.99, -1.63], ["S", 1.69, -1.09, 1.61], ["S", 1.68, -1.09, -1.63], ["S", -1.79, -1.05, 1.58], ["S", -1.79, -1.05, -1.59], ["W", 1.55, 2.78, -0.01], ["W", 3.19, -0.06, -0.01], ["W", -1.68, 2.81, -0.01], ["W", 1.6, -2.87, -0.01], ["W", -3.33, -0.07, -0.01], ["W", -1.72, -2.87, -0.01], ["S", 3.1, 1.78, 1.53], ["S", 3.1, 1.78, -1.56], ["S", -3.23, 1.79, 1.53], ["S", -3.23, 1.79, -1.56]], "-2": [["S", 1.66, -1.09, -1.63], ["S", 1.66, -1.1, 1.63], ["S", -0.13, 2.0, 1.61], ["S", -0.13, 2.0, -1.63], ["S", -1.8, -1.03, 1.57], ["S", -1.8, -1.02, -1.58], ["W", 3.18, -0.09, -0.01], ["W", 1.5, 2.81, -0.01], ["W", 1.55, -2.86, -0.01], ["W", -1.71, 2.79, -0.01], ["W", -1.74, -2.87, -0.01], ["W", -3.38, -0.07, -0.01], ["S", 3.05, 1.77, 1.54], ["S", 3.05, 1.77, -1.55], ["S", -0.09, -3.72, 1.54], ["S", -0.09, -3.72, -1.55]]}}}, "notes": {"on all the methods": ["Charges from +2 to −4 were calculated, in a supercell of 54 atoms whose images lie 9.5 Å apart. There, at one mean-value k-point, away from Γ, VASP relaxed 62 defect structures with PBEsol, and then, with r²SCAN+rVV10, the best at each charge that the defect held. A relaxation stops, often at its first step in the second functional, once it is predicted to gain under 4 meV more in the first or 8 meV in the second (16 after its first step), and that gain is counted. One that runs out of steps may have up to 50 meV left. The size correction (after Kumagai and Oba) uses a static permittivity of 5.4 to 13.3 by axis. That correction takes the crystal as uniform, and served for the search's comparisons of sites, structures and spins in PBEsol and r²SCAN+rVV10, and for relaxation energies. For the formation energies and levels it was then replaced, in each functional and supercell, by a like correction for a Gaussian charge in a stack of dielectric slabs, one for each layer, with 0.8 Å of vacuum between them and the same overall permittivities. That includes a dipole across the nearest gap between layers, whose size was matched to the far atoms' potentials. None of the tests against measurements used the slabs. Of the structures in PBEsol, 32 began from random distortions, at charges of +2, +1, 0, −1, −2 and −3. Where PBEsol left other forms near the best there, the lowest few were relaxed in r²SCAN+rVV10 too. That stage found no clearly lower state that is counted.", "An electron that might trap itself beside it wasn't sought.", "Only the nearest neighbours are listed, so longer bonds may be left out.", "Every value leaves out spin–orbit coupling, which in r²SCAN+rVV10 narrows the host's gap by 0.05 eV (4%).", "The host was relaxed with its symmetry kept. On a coarser k-mesh that both codes took, VASP's gap with the supercell's PAW files differs from our DFT code's in HSE06 by +0.033 eV (+2.1%), and in DD-RSH-CAM by +0.042 eV (+2.6%). The conduction-band bottom is set by our DFT code's gap, so depths below it from VASP's cells would change by as much against VASP's own.", "DD-RSH-CAM's share of exact exchange comes from the electronic permittivity in r²SCAN, and wasn't made self-consistent. Fitted to the screening in the random-phase approximation on r²SCAN's bands, its inverse range is 1.40 Å⁻¹.", "The search can still miss a lower structure. In 91 settled defects of a random sample, twelve further random starting structures at each charge that they held lowered the least energy at some Fermi level by over 0.1 eV in 11, in r²SCAN's first supercell. The median of those falls was 0.4 eV (17% of the gap), and the largest 1.9 eV. Counting unstable charges too, 27 of 424 states fell by over 0.1 eV. This record's values include no such further random structures.", "To scale any error here, 0.1 eV is 6.3% of this crystal's gap in HSE06. The tests and other runs of ours that the methods' notes cite mostly used earlier builds of the programs."], "on r²SCAN+rVV10": ["Aligned by the mean electrostatic potential, HSE06's valence-band top lies 0.25 eV below r²SCAN+rVV10's, and its conduction-band bottom 0.19 eV above r²SCAN+rVV10's, whose gap is 1.15 eV with the supercell's settings. Unless it is said below, a deep level stays put while those edges move, so its depth changes by that edge's shift.", "With r²SCAN+rVV10, VASP also relaxed the states that are stable or nearly so in a larger supercell, of 114 atoms whose images lie 13.8 Å apart, and corrected them likewise. That changed their energies by +0.02 eV at +1, +0.01 eV at 0, −0.20 eV at −1 and −0.43 eV at −2. In that cell they and the perfect crystal were last relaxed with four k-points in place of one, which by itself changed their energies by up to 0.03 eV. But at +1 the run with four can't be used, as it didn't finish, moved the far atoms too or brought one of the defect's levels into a band. So the energy there is less sure, and takes that change from the nearest charge that has its own. The results include those changes, while the structures and the relaxation that follows a capture are the first cell's. Any other charge takes the change of the nearest one that was repeated. Counting from the valence-band top, the first cell alone gave (+1/0) at 0.03 eV; (0/−1) at 0.56 eV; (−1/−2) at 1.09 eV. A still larger cell might move (0/−1), (−1/−2) and the formation energy by up to as much again, either way.", "Where one more hole or electron leaves the structure and the other spins much as they were, the number of such carriers that are taken to move with their band edge grows by at most one, and beyond the stable charges it doesn't fall. ", "At a charge of 0, it has 6 S at 2.57 to 2.63 Å, where W had 6 S at 2.41 Å. At a charge of −1, with one unpaired electron and 79% of the atoms' spin on four W, it has 6 S at 2.57 to 2.61 Å, where W had 6 S at 2.41 Å. At a charge of +1, with one unpaired electron and 69% of the atoms' spin on three W, it has 6 S at 2.60 Å, where W had 6 S at 2.41 Å. At a charge of −2, it has 6 S at 2.57 to 2.60 Å, where W had 6 S at 2.41 Å.", "At a charge of −2 the defect can capture a hole from the valence-band top, which frees 0.86 eV. The atoms then move, by 1.4 amu^½ Å in mass-weighted distance, and give 0.04 eV to phonons, so the emission peaks at 0.82 eV. They relax too little within the cell for the phonons' energy to be told from noise, but by a classical estimate the band is 0.11 eV wide at half its height at 300 K. As it came, that energy is 26 meV, for a Huang–Rhys factor of 1.6, which is only for information. The two states' parabolas cross 4.0 eV up, which is the classical barrier to capture without light. Any error in HSE06's gap passes into these energies. With so little relaxation the barrier can't be told from noise either. In our tests of an earlier version of this method in GaN, emission peaks were 0.15 to 0.9 eV too low, or 4 to 26% of its gap.", "Each layer's mean position in its plane was held, since in a supercell one defect can make whole layers slide, as it couldn't in a large crystal. The spin isn't settled, since in the first supercell, with two unpaired electrons the charge of 0 lies only about 0.05 eV higher than with none. Spin–orbit coupling is left out, and could move a level in the 6p shell of Pb by half an eV or more, though hardly one in its 6s shell. No sure result came of the search for a distortion that traps a hole at a charge of 0, so a lower state at a charge of +1 may have been missed.", "With the Fermi level at the valence-band top, the formation energy is 11.14 eV at a charge of −4. By these runs that charge is never stable, and in a larger cell the defect may not keep it.", "At a charge of +2, where it isn't stable, the last carriers may be the band's own, which only so small a cell holds near the defect. The level (+1/0) lies inside r²SCAN's own valence band, and would leave the gap if it moved with that edge to HSE06's. The level (+1/0) lies so near the valence-band top that the charge +1 may not be stable.", "The chemical potentials rest on energies at 0 K in r²SCAN+rVV10, by our DFT code, of the elements, the host and any competing phases, each relaxed within its symmetry and searched for lower magnetic states in small cells. Those phases were picked from lists of known and predicted crystals by earlier calculations and learned potentials' estimates, so one may have been missed. Unmeasured cells that seem to be only the host with a little of the guest weren't counted."], "on HSE06": ["Our DFT code then relaxed the perfect cell and ten of the defect's structures in HSE06, on the same lattice but without dispersion forces. The perfect cell's atoms moved by up to 0.01 Å, which gained 0.04 eV, and the defect's structures were given the same moves beforehand. The valence-band top and the gap of 1.59 eV are HSE06's by our DFT code for the crystal's own cell, whose atoms were relaxed likewise, but on a k-mesh and with its symmetry kept. That widened the gap by 0.01 eV.", "At each structure's end our DFT code searched for a lower electronic state, with the net spin free. The atoms were held in that search, so it can miss a state that is lower only once they have moved. At a charge of +2 it found a state 0.17 eV lower, with a net moment of 2.0 μB, which isn't counted, since a carrier is in a band or a wide orbital there, which gains too much by exchange with itself in so small a cell. At a charge of −4 it found a state 0.07 eV lower, with a net moment of 0.0 μB, which isn't counted, since a carrier is in a band or a wide orbital there, which gains too much by exchange with itself in so small a cell.", "With r²SCAN+rVV10, VASP also relaxed the states that are stable or nearly so in a larger supercell, of 114 atoms whose images lie 13.8 Å apart, and corrected them likewise. That changed their energies by +0.02 eV at +1, +0.01 eV at 0, −0.20 eV at −1 and −0.43 eV at −2. In that cell they and the perfect crystal were last relaxed with four k-points in place of one, which by itself changed their energies by up to 0.03 eV. But at +1 the run with four can't be used, as it didn't finish, moved the far atoms too or brought one of the defect's levels into a band. So the energy there is less sure, and takes that change from the nearest charge that has its own. HSE06 wasn't run in that cell, and its energies at those charges are given the same changes. A still larger cell might move a level by up to as much again, either way. Any other charge takes the change of the nearest one that was repeated.", "As the Fermi level rises through the gap, the defect's charge goes from 0 to −1, then −2. (0/−1) lies 0.22 eV above the valence-band top and 1.37 eV below the conduction-band bottom. (−1/−2) lies 0.75 eV above the valence-band top and 0.84 eV below the conduction-band bottom. No positive state was found to be stable in the gap (though the crossing (+1/0) lies only 0.08 eV inside the valence band).", "Counting from the valence-band top, the study from r²SCAN+rVV10's energies, in HSE06's gap of 1.58 eV on r²SCAN's structure, has (+1/0) at 0.03 eV; (0/−1) at 0.34 eV; (−1/−2) at 0.86 eV.", "At a charge of 0, it has 6 S at 2.56 to 2.62 Å, where W had 6 S at 2.40 Å. At a charge of −1, with one unpaired electron and 67% of the atoms' spin on four W, it has 6 S at 2.55 to 2.60 Å, where W had 6 S at 2.40 Å. At a charge of −2, it has 6 S at 2.57 Å, where W had 6 S at 2.40 Å.", "The defect's own relaxation in HSE06 gained 0.01 eV at +2, 0.01 eV at +1, 0.01 eV at 0, 0.01 eV at −1, 0.01 eV at −2, 0.01 eV at −3 and 0.01 eV at −4.", "At a charge of −1 the defect can capture an electron from the conduction-band bottom, which frees 0.84 eV. The atoms then move, by 1.4 amu^½ Å in mass-weighted distance, and give 0.04 eV to phonons, so the emission peaks at 0.80 eV. They relax too little within the cell for the phonons' energy to be told from noise, but by a classical estimate the band is 0.11 eV wide at half its height at 300 K. As it came, that energy is 28 meV, for a Huang–Rhys factor of 1.6, which is only for information. The two states' parabolas cross 3.6 eV up, which is the classical barrier to capture without light. Any error in HSE06's gap passes into these energies. With so little relaxation the barrier can't be told from noise either. This hybrid's light, as it's calculated here, wasn't checked against measurement.", "Each layer's mean position in its plane was held, since in a supercell one defect can make whole layers slide, as it couldn't in a large crystal. Spin–orbit coupling is left out, and could move a level in the 6p shell of Pb by half an eV or more, though hardly one in its 6s shell. No sure result came of the search for a distortion that traps a hole at a charge of 0, so a lower state at a charge of +1 may have been missed."], "on DD-RSH-CAM": ["Our DFT code then relaxed the perfect cell and ten of the defect's structures in DD-RSH-CAM, on the same lattice but without dispersion forces. The perfect cell's atoms moved by up to 0.01 Å, which gained 0.03 eV, and the defect's structures were given the same moves beforehand. The valence-band top and the gap of 1.62 eV are DD-RSH-CAM's by our DFT code for the crystal's own cell, whose atoms were relaxed likewise, but on a k-mesh and with its symmetry kept. That widened the gap by 0.01 eV. DD-RSH-CAM's share of exact exchange falls from 100% at short range to 9% at long range, which is the inverse of the crystal's electronic permittivity, and is half way between at 0.3 Å. Where a band edge is made of d levels whose shell isn't full, DD-RSH-CAM's gap can be far too wide: by 1 to 3 eV in the monoxides from MnO to NiO (Liu et al., 2020, J. Phys.: Condens. Matter 32, 015502). In our tests it is 0.7 eV too wide in TiO₂, whose shell is empty, and in LiCoO₂, whose cobalt has no moment, it is 6.5 eV where HSE06 gives 4.2.", "At each structure's end our DFT code searched for a lower electronic state, with the net spin free. The atoms were held in that search, so it can miss a state that is lower only once they have moved. At a charge of +2 it found a state 0.13 eV lower, with a net moment of 2.0 μB, which isn't counted, since a carrier is in a band or a wide orbital there, which gains too much by exchange with itself in so small a cell. At a charge of −4 the state that counts is that search's, with opposed moments and no net spin, and lies 0.10 eV below the state with no net spin from which the search began, which is part of its gain on relaxing.", "With r²SCAN+rVV10, VASP also relaxed the states that are stable or nearly so in a larger supercell, of 114 atoms whose images lie 13.8 Å apart, and corrected them likewise. That changed their energies by +0.02 eV at +1, +0.01 eV at 0, −0.20 eV at −1 and −0.43 eV at −2. In that cell they and the perfect crystal were last relaxed with four k-points in place of one, which by itself changed their energies by up to 0.03 eV. But at +1 the run with four can't be used, as it didn't finish, moved the far atoms too or brought one of the defect's levels into a band. So the energy there is less sure, and takes that change from the nearest charge that has its own. DD-RSH-CAM wasn't run in that cell, and its energies at those charges are given the same changes. A still larger cell might move a level by up to as much again, either way. Any other charge takes the change of the nearest one that was repeated.", "As the Fermi level rises through the gap, the defect's charge goes from 0 to −1, then −2. (0/−1) lies 0.28 eV above the valence-band top and 1.34 eV below the conduction-band bottom. (−1/−2) lies 0.80 eV above the valence-band top and 0.82 eV below the conduction-band bottom. No positive state was found to be stable in the gap (though the crossing (+1/0) lies only 0.04 eV inside the valence band).", "Counting from the valence-band top, the study from r²SCAN+rVV10's energies, in HSE06's gap of 1.6 eV, has (+1/0) at 0.03 eV; (0/−1) at 0.34 eV; (−1/−2) at 0.86 eV. That puts (+1/0) 1.55 eV, (0/−1) 1.24 eV and (−1/−2) 0.72 eV below HSE06's conduction-band bottom.", "At a charge of 0, it has 6 S at 2.57 to 2.62 Å, where W had 6 S at 2.40 Å. At a charge of −1, with one unpaired electron and 66% of the atoms' spin on four W, it has 6 S at 2.56 to 2.61 Å, where W had 6 S at 2.40 Å. At a charge of −2, it has 6 S at 2.57 Å, where W had 6 S at 2.40 Å.", "The defect's own relaxation in DD-RSH-CAM gained 0.01 eV at +2, 0.00 eV at +1, 0.00 eV at 0, 0.00 eV at −1, 0.01 eV at −2, 0.00 eV at −3 and 0.11 eV at −4.", "At a charge of −1 the defect can capture an electron from the conduction-band bottom, which frees 0.82 eV. The atoms then move, by 1.4 amu^½ Å in mass-weighted distance, and give 0.05 eV to phonons, so the emission peaks at 0.77 eV. They relax too little within the cell for the phonons' energy to be told from noise, but by a classical estimate the band is 0.11 eV wide at half its height at 300 K. As it came, that energy is 31 meV, for a Huang–Rhys factor of 1.5, which is only for information. The two states' parabolas cross 3.3 eV up, which is the classical barrier to capture without light. Any error in DD-RSH-CAM's gap passes into these energies. With so little relaxation the barrier can't be told from noise either. This hybrid's light, as it's calculated here, wasn't checked against measurement.", "Each layer's mean position in its plane was held, since in a supercell one defect can make whole layers slide, as it couldn't in a large crystal. Spin–orbit coupling is left out, and could move a level in the 6p shell of Pb by half an eV or more, though hardly one in its 6s shell. No sure result came of the search for a distortion that traps a hole at a charge of 0, so a lower state at a charge of +1 may have been missed."]}, "run_times": ["HSE06 single point, with a search for lower states, in our DFT code (54 atoms): 169 s on 8 vCPUs (AMD EPYC).", "HSE06 relaxation, with a search for lower states, in our DFT code (54 atoms): 97 s on 8 vCPUs (AMD EPYC).", "HSE06 band edges of the host in our DFT code (6 atoms): 5 s on 16 vCPUs (AMD EPYC).", "HSE06 relaxation of the host's own cell in our DFT code (6 atoms): 15 s on 8 vCPUs (AMD EPYC).", "HSE06 band edges of the host in our DFT code (6 atoms): 19 s on 8 vCPUs (AMD EPYC).", "HSE06 relaxation, with a search for lower states, in our DFT code, 10 runs (54 atoms): 17 to 50 s each on one H200.", "DD-RSH-CAM single point, with a search for lower states, in our DFT code (54 atoms): 373 s on 8 vCPUs (AMD EPYC).", "DD-RSH-CAM relaxation, with a search for lower states, in our DFT code (54 atoms): 121 s on 8 vCPUs (AMD EPYC).", "DD-RSH-CAM band edges of the host in our DFT code (6 atoms): 8 s on 16 vCPUs (AMD EPYC).", "DD-RSH-CAM relaxation of the host's own cell in our DFT code (6 atoms): 13 s on 8 vCPUs (AMD EPYC).", "DD-RSH-CAM band edges of the host in our DFT code (6 atoms): 12 s on 8 vCPUs (AMD EPYC).", "DD-RSH-CAM relaxation, with a search for lower states, in our DFT code, 10 runs (54 atoms): 29 to 68 s each on one H200.", "HSE06 single point, with a search for lower states, in our DFT code (54 atoms): 10 s on one H100.", "DD-RSH-CAM single point, with a search for lower states, in our DFT code (54 atoms): 12 s on one H100.", "HSE06 single point of a reference in our DFT code, 2 runs (1 atoms): 13 to 14 s each on 8 vCPUs (AMD EPYC, Intel Xeon).", "r²SCAN+rVV10 single point, with a search for lower states, in our DFT code, 5 runs (54 atoms): 24 to 181 s each on 8 vCPUs (AMD EPYC, Intel Xeon).", "r²SCAN+rVV10 single point of a reference in our DFT code, 2 runs (1 atoms): 2 to 5 s each on 8 vCPUs (AMD EPYC, Intel Xeon).", "G₀W₀ of the host in our DFT code (6 atoms): 26 s on 16 vCPUs (Intel Xeon).", "G₀W₀ of a doped supercell in our DFT code, 2 runs (54 atoms): 52 to 143 s each on 16 vCPUs (AMD EPYC, Intel Xeon)."]}